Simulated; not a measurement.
{"formula": "SbSiTe3", "space_group": "R-3", "property": "surface energy and band edges", "of": {"face": "(0 0 0 1)", "termination": "3 Te, with Si at 0.80 Å beneath it as cut"}, "method": {"name": "r²SCAN+rVV10 on a slab, with HSE06 for the band edges that are marked so", "program": "dft", "known_error": "In our tests on ten faces, ionisation energies were on average 0.4 eV off in HSE06 and 0.8 in r²SCAN, and up to 1.1 and 1.7 too low (MgO), and seven faces' affinities 0.3 and 0.4 eV off on average, and up to 0.9 and 1.2; the surface energy is untested."}, "notes": ["Layers, chains or molecules can stay where the learned potential left them, with forces under the limit, so the outer atoms' moves are unsure.", "The cut breaks no bond between nearest neighbours.", "The slab is bare and stoichiometric. A learned potential (PET-OMat) chose its cut and starting positions, from which r²SCAN+rVV10 relaxed it, with its middle held. A reconstruction may have been missed.", "The remaining notes are on the crystal's structure and ground state.", "Without spin–orbit coupling, a narrow gap in r²SCAN+rVV10 of a compound of Sb, Te, Hg or Tl can be too wide as well as too narrow.", "With spin–orbit coupling a gap in r²SCAN+rVV10 is usually too narrow, so it needn't be nearer the real one than the gap without."], "values": {"surface_energy_J_per_m2": 0.14, "cleavage_energy_meV_per_A2": 18.1, "ionisation_energy_eV": 4.72, "electron_affinity_eV": 4.01, "ionisation_energy_hse06_eV": 4.84, "electron_affinity_hse06_eV": 3.92, "gap_at_face_eV": 0.72, "tensile_surface_stress_averaged_over_directions_N_per_m": 0.1, "outer_atoms_move_out_from_slab_middle_A": {"Te": 0.01}}, "structure": {"cell": {"a": 7.204, "c": 21.642}, "sites": [["Sb", "6c", 0, 0, 0.1666], ["Si", "6c", 0, 0, 0.4468], ["Te", "18f", -0.0001, 0.3321, 0.5904]], "relaxed_in": "r²SCAN+rVV10", "starting_structure": "a calculated one from the Open Quantum Materials Database", "slab": {"atoms": 30, "thickness_A": 21.6, "surface_cell": {"a": 7.2, "b": 7.2, "gamma": 120.0}}}, "ground_state": {"method": "r²SCAN+rVV10", "program": "dft", "energy_above_hull_meV_per_atom": 0, "magnetic_order": "none"}, "notes_on_the_results": {"notes": ["The values leave out spin–orbit coupling, which takes the crystal's gap from 0.72 to 0.50 eV, and can move both band edges."]}, "run_times": {"this_property": ["The learned potential PET-OMat, first guess at the structure, which DFT may not use (10 atoms): 6 s on 4 vCPUs (AMD EPYC).", "The learned potential PET-OMat, screening and relaxations of candidate slabs, 3 runs (at most 128 atoms): from 1.7 min (1 face) to 3.5 min (14 faces) on 16 vCPUs (AMD EPYC), summing to 6.9 min.", "r²SCAN+rVV10 relaxation in a fixed cell, 2 runs (16 k-points, cell with vacuum): 3 s (20 atoms, 5 steps) and 4 s (30 atoms, 2 steps) on one H100 GPU.", "r²SCAN+rVV10 relaxation in a fixed cell, 4 runs (8 k-points, cell with vacuum): from 27 s (30 atoms, 7 steps) to 1.7 min (60 atoms, 6 steps) on 16 vCPUs (AMD EPYC), summing to 4.2 min.", "r²SCAN+rVV10 single point, 5 runs: from 12 s (20 atoms, 16 k-points, cell with vacuum) to 61 s (30 atoms, 16 k-points, cell with vacuum) on 4 vCPUs, summing to 2.1 min.", "r²SCAN+rVV10 single point, 7 runs: from 14 s (10 atoms, 104 k-points) to 60 s (60 atoms, 8 k-points, cell with vacuum) on 16 vCPUs (AMD EPYC), summing to 3.6 min.", "r²SCAN+rVV10 single point with band energies, 3 runs (cell with vacuum): from 16 s (30 atoms, 16 k-points, bands at 8 k-points) to 2.0 min (60 atoms, 8 k-points, bands at 17 k-points) on 16 vCPUs (AMD EPYC), summing to 3.6 min.", "r²SCAN+rVV10 single point with band energies (10 atoms, 4×4×4 k-mesh, bands at 1 k-point): 15 s on 4 vCPUs (Intel Xeon Platinum 8375C).", "HSE06 single point with band energies (10 atoms, 4×4×4 k-mesh, bands at 2 k-points): 47 s on 16 vCPUs (Intel Xeon).", "HSE06 single point, 2 runs (cell with vacuum): 3.8 min (20 atoms, 9 k-points) and 59 min (30 atoms, 6 k-points) on 16 vCPUs (AMD EPYC).", "HSE06 single point (40 atoms, 3 k-points, cell with vacuum): 15 min on 32 vCPUs (AMD EPYC).", "Together these used 30 vCPU-hours and 7 s of an H100.", "These runs were for 3 cuts of its faces together."]}}